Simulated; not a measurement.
{"formula": "Ca6Mg2O", "space_group": "Fm-3m", "property": "relaxed structure and formation energy", "method": {"name": "r²SCAN", "program": "dft", "known_error": "On alloys and other crystals with few anions or none in our tests, it missed measured formation enthalpies by 0.05 eV per atom and volumes by 1.5% on average. Its competing phases and elements may have used one too. Put on one zero, their energies agreed within 0.13 meV per atom in nine of ten, but about one magnetic run in fifty ended in another state."}, "notes": ["A learned potential took the relaxation's first steps, and DFT finished it. No distortion of lower symmetry was looked for, except any that an order of spins or orbitals brings, so the crystal may be unstable against one.", "The hull is built from a list of measured and predicted phases of these elements, in the same method. Most of those were relaxed by a learned potential and then loosely by DFT, which in a few left the potential's cell as it was.", "The states at the Fermi level are averaged over about 0.1 eV.", "The formation energy is relative to fcc Ca, hcp Mg and O₂ molecules.", "Our list of phases has no other structure of this formula, so none was compared."], "values": {"formation_energy_eV_per_atom": -0.691, "energy_above_hull_meV_per_atom": 68, "cohesive_energy_eV_per_atom": 2.78, "band_gap_eV": 0.0, "states_at_fermi_level_per_eV_per_atom": 0.87, "unenhanced_sommerfeld_coefficient_mJ_per_K2_per_mol_of_atoms": 2.04, "density_g_per_cm3": 1.89, "volume_Å3_per_atom": 29.84, "magnetic_order": "none", "dimensions_of_bonding": 3, "is_polar": false, "nearest_neighbours_Å": {"Ca–O": 2.46, "Ca–Mg": 3.62}, "neighbours": {"Ca": "1 O at 2.46 Å, 4 Ca at 3.48 Å and 4 Mg at 3.62 Å", "Mg": "12 Ca at 3.62 Å [cuboctahedron]", "O": "6 Ca at 2.46 Å [OCa₆ octahedron]"}, "lowest_mixture_of_other_formulas": [{"formula": "Ca", "share_of_atoms": 0.444}, {"formula": "CaMg2", "space_group": "P6_3/mmc", "share_of_atoms": 0.333, "formation_energy_eV_per_atom": -0.131, "structure_is_from": "the Materials Project"}, {"formula": "CaO", "space_group": "Fm-3m", "share_of_atoms": 0.222, "formation_energy_eV_per_atom": -3.219, "structure_is_from": "the Materials Project"}], "energy_above_that_mixture_meV_per_atom": 68}, "structure": {"cell": {"a": 10.242}, "sites": [["Ca", "24e", 0.2403, 0, 0], ["Mg", "8c", 0.25, 0.25, 0.25], ["O", "4a", 0, 0, 0]], "relaxed_in": "r²SCAN", "before_relaxation": {"source": "a calculated one from the Alexandria database", "space_group": "Fm-3m", "cell": {"a": 10.253}, "sites": [["Ca", "24e", 0.2416, 0, 0], ["Mg", "8c", 0.25, 0.25, 0.25], ["O", "4a", 0, 0, 0]]}}, "notes_on_the_results": {"notes": ["The relaxed crystal is itself among the listed phases, one from Alexandria.", "No moments survive from a start with parallel spins. The first, coarse run had moments, which died in the relaxation."]}, "run_times": {"relaxation_and_ground_state": ["The learned potential PET-MAD, first guess at the structure, which DFT may not use (9 atoms): 9 s on 4 vCPUs (AMD EPYC).", "r²SCAN single point, 3 runs (9 atoms): from 6 s (5×5×5 k-mesh, light settings) to 12 s (4×4×4 k-mesh, spin-polarised) on 4 vCPUs (AMD EPYC), summing to 26 s.", "r²SCAN relaxation, 3 runs (9 atoms): from 6 s (7×7×7 k-mesh, 2 steps) to 9 s (5×5×5 k-mesh, spin-polarised, 4 steps) on 16 vCPUs (AMD EPYC), summing to 24 s.", "r²SCAN single point with band energies (9 atoms, 6×6×6 k-mesh, bands at 47 k-points): 12 s on 4 vCPUs (AMD EPYC).", "Together these used 9.5 vCPU-minutes."]}}